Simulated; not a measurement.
{"formula": "Gd3Ni8Al", "space_group": "P6_3/mmc", "property": "relaxed structure and formation energy", "method": {"name": "r²SCAN", "program": "dft", "known_error": "On alloys and other crystals with few anions or none in our tests, it missed measured formation enthalpies by 0.05 eV per atom and volumes by 1.5% on average. Its competing phases and elements may have used any of our builds. Put on one zero, their energies agreed within 0.13 meV per atom in nine of ten, but about one magnetic run in fifty ended in another state."}, "notes": ["A learned potential took the relaxation's first steps, and DFT finished it. No distortion of lower symmetry was looked for, except any that an order of spins or orbitals brings, so the crystal may be unstable against one.", "The hull is built from a list of measured and predicted phases of these elements, in the same method. Most of those were relaxed by a learned potential and then loosely by DFT, which in a few left the potential's cell as it was.", "In our tests the cohesive energies of 22 transition metals missed by 0.4 eV per atom on average, and a compound carries its elements' errors in proportion.", "The states at the Fermi level are averaged over about 0.1 eV.", "A label such as Gd1 counts that element's sites, in the structure's order.", "The formation energy is relative to ferromagnetic hcp Gd, ferromagnetic fcc Ni and fcc Al.", "Our list of phases has no other structure of this formula, so none was compared.", "r²SCAN can give a metal moments that are too large, or that the real one lacks, and can choose the wrong order."], "caution": "Some of these results are doubtful; see the notes after them.", "structure": {"cell": {"a": 5.047, "c": 15.99}, "sites": [["Gd", "2c", "1/3", "2/3", 0.25], ["Gd", "4f", "1/3", "2/3", 0.0461], ["Ni", "2b", 0, 0, 0.25], ["Ni", "2d", "1/3", "2/3", 0.75], ["Ni", "12k", 0.1685, 0.337, 0.6267], ["Al", "2a", 0, 0, 0]], "relaxed_in": "r²SCAN", "before_relaxation": {"source": "a calculated one from the Open Quantum Materials Database", "space_group": "P6_3/mmc", "cell": {"a": 5.069, "c": 16.093}, "sites": [["Gd", "2c", "1/3", "2/3", 0.25], ["Gd", "4f", "1/3", "2/3", 0.0453], ["Ni", "2b", 0, 0, 0.25], ["Ni", "2d", "1/3", "2/3", 0.75], ["Ni", "12k", 0.1686, 0.3372, 0.6257], ["Al", "2a", 0, 0, 0]]}}, "values": {"formation_energy_eV_per_atom": -0.351, "energy_above_hull_meV_per_atom": 49, "cohesive_energy_eV_per_atom": 4.76, "band_gap_eV": 0.0, "states_at_fermi_level_per_eV_per_atom": 0.77, "unenhanced_sommerfeld_coefficient_mJ_per_K2_per_mol_of_atoms": 1.81, "density_g_per_cm3": 9.12, "volume_Å3_per_atom": 14.69, "magnetic_order": "ferrimagnetic", "kind_of_order_is_decided_in_this_method": false, "net_moment_μB_per_formula_unit": 20.94, "dimensions_of_bonding": 3, "is_polar": false, "nearest_neighbours_Å": {"Ni–Ni": 2.44, "Ni–Al": 2.51, "Gd–Ni": 2.83}, "neighbours": {"Gd1": "18 Ni (6 at 2.91 and 12 at 3.20 Å) and 2 Gd at 3.26 Å", "Gd2": "9 Ni (6 at 2.83 and 3 at 3.12 Å), 3 Al at 3.01 Å and 4 Gd (1 at 3.26 and 3 at 3.27 Å)", "Ni1": "9 Ni (6 at 2.46 and 3 at 2.91 Å) and 3 Gd at 2.91 Å", "Ni2": "9 Ni (6 at 2.44 and 3 at 2.91 Å) and 3 Gd at 2.91 Å", "Ni3": "6 Ni at 2.44 to 2.55 Å, 1 Al at 2.51 Å and 5 Gd (2 at 2.83, 1 at 3.12 and 2 at 3.20 Å) [icosahedron]", "Al": "6 Ni at 2.51 Å and 6 Gd at 3.01 Å [icosahedron]"}, "lowest_mixture_of_other_formulas": [{"formula": "Gd7Ni16", "space_group": "I-42m", "share_of_atoms": 0.511, "formation_energy_eV_per_atom": -0.334, "structure_is_by_analogy": true}, {"formula": "GdNi4Al", "space_group": "Cmmm", "share_of_atoms": 0.367, "formation_energy_eV_per_atom": -0.466, "structure_is_from": "the Materials Project"}, {"formula": "Gd3Ni6Al2", "space_group": "Im-3m", "share_of_atoms": 0.122, "formation_energy_eV_per_atom": -0.484, "structure_is_from": "the Materials Project"}], "energy_above_that_mixture_meV_per_atom": 49}, "notes_on_the_results": {"notes": ["The relaxed crystal is itself among the listed phases, one built by analogy with a form of Dy₃Ni₈Al.", "The magnetic order is undecided, since the lowest states are too close to rank with confidence."]}, "run_times": {"relaxation_and_ground_state": ["The learned potential PET-OMat, first guess at the structure, which DFT may not use (24 atoms): 11 s on 4 vCPUs (AMD EPYC).", "r²SCAN single point (24 atoms, 50 k-points, spin-polarised): 4.2 min on 4 vCPUs (Intel Xeon).", "r²SCAN relaxation (24 atoms, 192 k-points, spin-polarised, 5 steps): 83 s on 16 vCPUs (Intel Xeon).", "r²SCAN single point, 54 runs (spin-polarised): from 10 s (24 atoms, 147 k-points, light settings) to 2.5 min (24 atoms, 400 k-points) on 16 vCPUs, summing to 42 min.", "r²SCAN single point with band energies (24 atoms, 400 k-points, bands at 87 k-points, spin-polarised): 2.3 min on 16 vCPUs (Intel Xeon).", "Together these used 12 vCPU-hours."]}}